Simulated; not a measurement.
{"formula": "MnRh4AuGa2", "space_group": "P4/mmm", "property": "Bader charges", "method": {"name": "r²SCAN, with Bader's analysis of the density", "program": "our DFT code", "known_error": "In our tests on over 100 crystals, our DFT code's and VASP's mean charges of an element differed by 0.01 e in the median, and by about 0.3 e at most, in perchlorates, where our DFT code's match a calculation with all the electrons."}, "notes": ["A Bader charge is not an oxidation state: in a salt it's usually smaller, and in an alloy it also counts how the atoms share the space.", "Our own script averages the atoms' charges, and gives any maximum of the density on a bond between two like atoms of a non-metal or metalloid to those atoms.", "Electrons between the atoms, as in an electride, count as an atom's unless the density has a maximum there.", "The values leave out spin–orbit coupling.", "The remaining notes are on the crystal's structure and ground state.", "r²SCAN can give a metal moments that are too large, or that the real one lacks, and can choose the wrong order."], "caution": "The crystal's structure or ground state is in some doubt; see the notes after the results.", "structure": {"cell": {"a": 4.287, "c": 6.204}, "sites": [["Mn", "1a", 0, 0, 0], ["Rh", "4i", 0, 0.5, 0.2398], ["Au", "1d", 0.5, 0.5, 0.5], ["Ga", "1b", 0, 0, 0.5], ["Ga", "1c", 0.5, 0.5, 0]], "relaxed_in": "r²SCAN", "starting_structure": "a calculated one from the Open Quantum Materials Database"}, "values": {"mean_charges_e": {"Mn": 0.89, "Rh": -0.44, "Au": -0.33, "Ga": 0.6}, "mean_basin_volumes_Å3": {"Mn": 10.0, "Rh": 16.1, "Au": 16.6, "Ga": 11.5}}, "ground_state": {"method": "r²SCAN", "program": "our DFT code", "energy_above_hull_meV_per_atom": 102, "magnetic_order": "ferromagnetic", "kind_of_order_is_decided_in_this_method": false}, "notes_on_the_results": {"notes": ["The remaining notes are on the crystal's structure and ground state.", "The magnetic order is undecided, since the lowest states are too close to rank with confidence."]}, "run_times": {"this_property": ["Our DFT code, r²SCAN single point with Bader charges (8 atoms, 768 k-points, spin-polarised): 88 s on 4 vCPUs (AMD EPYC)."]}}